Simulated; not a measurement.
{"formula": "V4O5(PO4)2", "space_group": "P1", "property": "band gap", "method": {"name": "HSE06, without phonons or spin–orbit coupling", "program": "dft", "known_error": "In our tests on seven magnetic oxides of Ti or V, HSE06's gap was 0.9 to 2.2 eV wider than the measured one."}, "notes": ["The least direct gap is taken within one spin.", "HSE06's band edges were sought on its k-mesh, at points where the ground state's bands lie at or near their edges, and where its own levels pointed to a narrower gap. So a place that symmetry doesn't fix is usually taken from those bands, and is only rough.", "Excitations within a partly filled d shell can absorb light far below this gap.", "Coordinates of k are in the reciprocal axes of the conventional cell.", "The remaining notes are on the crystal's structure and ground state.", "r²SCAN+U can choose the wrong magnetic order, or give one to a crystal that really has none.", "A U can give moments to a compound with one d electron that really has none, as it does the metal SrVO₃, and VO₂, whose ions really pair."], "structure": {"cell": {"a": 4.87, "b": 4.922, "c": 8.651, "alpha": 88.83, "beta": 79.67, "gamma": 80.52}, "sites": [["V", "1a", 0, 0, 0], ["V", "1a", 0.144, 0.2917, 0.3558], ["V", "1a", 0.3114, 0.4901, 0.7431], ["V", "1a", 0.4833, 0.7254, 0.4149], ["P", "1a", 0.5522, 0.5477, 0.0596], ["P", "1a", 0.8153, 0.9683, 0.6439], ["O", "1a", 0.0292, 0.9773, 0.4882], ["O", "1a", 0.0951, 0.1031, 0.158], ["O", "1a", 0.1599, 0.256, 0.846], ["O", "1a", 0.2733, 0.4635, 0.5264], ["O", "1a", 0.3633, 0.6866, 0.9426], ["O", "1a", 0.3632, 0.5603, 0.2286], ["O", "1a", 0.5022, 0.0337, 0.3329], ["O", "1a", 0.5772, 0.8039, 0.6212], ["O", "1a", 0.6454, 0.2462, 0.0142], ["O", "1a", 0.6863, 0.26, 0.696], ["O", "1a", 0.7937, 0.7004, 0.0683], ["O", "1a", 0.8259, 0.4939, 0.3701], ["O", "1a", 0.9795, 0.8167, 0.7673]], "relaxed_in": "r²SCAN+U (U = 1 eV on V)", "starting_structure": "a calculated one from the Materials Project"}, "values": {"band_gap_eV": 2.63, "gap_type": "indirect", "valence_top_at": "near k = (0.35, 0.54, 0.18)", "conduction_bottom_at": "zone-boundary point k = (0.5, 0, 0.5)", "least_direct_gap_eV": 2.72, "least_direct_gap_at": "near k = (0.25, −0.29, 0.13)", "sizes_of_the_largest_moments_within_atomic_spheres_μB": {"V": 0.78, "O": 0.12}}, "ground_state": {"method": "r²SCAN+U", "program": "dft", "energy_above_hull_meV_per_atom": 0, "band_gap_eV": 1.16, "magnetic_order": "ferromagnetic"}, "notes_on_the_results": {"notes": ["Both edges belong to the majority spin.", "The remaining notes are on the crystal's structure and ground state.", "The gap depends on the magnetic order: on the k-points of the final runs in r²SCAN+U, an order with opposed spins at +2.3 meV per V has a gap about 0.3 eV wider than the given order's."]}, "run_times": {"this_property": ["HSE06 single point with band energies (19 atoms, 40 k-points, bands at 7 k-points, spin-polarised): 90 s on 16 vCPUs (AMD EPYC)."]}}